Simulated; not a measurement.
{"formula": "NbMo3Ga2C2", "space_group": "P3m1", "property": "electric field gradients and quadrupole couplings", "method": {"name": "r²SCAN", "program": "dft", "known_error": "In our tests on 74 crystals, 83 quadrupole couplings of various elements lay typically 10% from the measured ones, and within 25% four times in five, though small ones can be far off."}, "notes": ["The gradients are for atoms at rest. Vzz is the tensor's principal value of largest size. A coupling is the size of eQVzz/h, for the isotope's tabulated quadrupole moment Q (Stone, IAEA, INDC(NDS)-0833, 2021). A site's number counts its element's sites in the structure's order."], "structure": {"cell": {"a": 3.09, "c": 13.103}, "sites": [["Nb", "1a", 0, 0, 0], ["Mo", "1a", 0, 0, 0.325], ["Mo", "1b", "1/3", "2/3", 0.4997], ["Mo", "1b", "1/3", "2/3", 0.8184], ["Ga", "1a", 0, 0, 0.6585], ["Ga", "1b", "1/3", "2/3", 0.1668], ["C", "1c", "2/3", "1/3", 0.4122], ["C", "1c", "2/3", "1/3", 0.9045]], "relaxed_in": "r²SCAN", "starting_structure": "a calculated one from the Open Quantum Materials Database"}, "values": {"sites": {"Nb": {"Vzz_1e21_V_per_m2": 4.23, "asymmetry": 0.0, "isotope": "93Nb", "quadrupole_coupling_size_MHz": 32.8, "highest_NQR_line_MHz": 5.46}, "Mo1": {"Vzz_1e21_V_per_m2": 0.29, "asymmetry": 0.0, "isotope": "95Mo", "quadrupole_coupling_size_MHz": 0.152, "highest_NQR_line_MHz": 0.046}, "Mo2": {"Vzz_1e21_V_per_m2": 1.04, "asymmetry": 0.0, "isotope": "95Mo", "quadrupole_coupling_size_MHz": 0.554, "highest_NQR_line_MHz": 0.166}, "Mo3": {"Vzz_1e21_V_per_m2": 0.97, "asymmetry": 0.0, "isotope": "95Mo", "quadrupole_coupling_size_MHz": 0.517, "highest_NQR_line_MHz": 0.155}, "Ga1": {"Vzz_1e21_V_per_m2": -12.3, "asymmetry": 0.0, "Vzz_axis": "along c", "isotope": "69Ga", "quadrupole_coupling_size_MHz": 50.9, "highest_NQR_line_MHz": 25.4}, "Ga2": {"Vzz_1e21_V_per_m2": -12.3, "asymmetry": 0.0, "Vzz_axis": "along c", "isotope": "69Ga", "quadrupole_coupling_size_MHz": 51.1, "highest_NQR_line_MHz": 25.5}, "C1": {"Vzz_1e21_V_per_m2": 0.07, "asymmetry": 0.0}, "C2": {"Vzz_1e21_V_per_m2": 0.07, "asymmetry": 0.0}}}, "ground_state": {"method": "r²SCAN", "program": "dft", "energy_above_hull_meV_per_atom": 51, "magnetic_order": "none"}, "notes_on_the_results": {"notes": ["By Löwdin's projections, Ga1's p orbital along the axis of Vzz holds 0.94 electrons, and the two across it 0.63 each on average; Ga2's p orbital along the axis of Vzz holds 0.95 electrons, and the two across it 0.64 each on average. These counts move charge from anions to cations, so they compare only between sites with like neighbours, and to about 0.03 electron. In our tests such counts followed large changes of a gradient, but not always those of about 10%.", "At Nb, Mo1, Mo2, Mo3, C1 and C2, a coarser mesh of k-points may change the gradient by up to a quarter, or by 0.04 × 10²¹ V/m² where it is small."]}, "run_times": {"this_property": ["r²SCAN single point with electric field gradients (8 atoms, 4,500 k-points): 27 s on 16 vCPUs (AMD EPYC).", "r²SCAN single point with electric field gradients (8 atoms, 1,764 k-points): 54 s on 4 vCPUs (AMD EPYC).", "r²SCAN single point (8 atoms, 972 k-points): 19 s on 4 vCPUs (AMD EPYC).", "Together these used 12 vCPU-minutes."]}}